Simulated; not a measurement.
{"film": "amorphous InGaZnO₄", "defect": "one N in place of an O", "series": "N atoms in place of O in amorphous InGaZnO₄, from site to site", "method": "Plane-wave PAW DFT in our DFT code, at the one k-point (¼, ¼, ¼) and at the film's own fixed lattice. r²SCAN found the structures, with the middle of a smooth cutoff at 330 eV in the searches and then at 540 eV. HSE06, DD-PBE0 and HISS are single points at those structures, at 510 eV. DD-PBE0 has 1/ε∞ = 0.276 of exact exchange, by the film's calculated ε∞, and HISS is a double range-separated hybrid. An even number of electrons was relaxed without spin, and then tested for a lower magnetic state in r²SCAN, but not in the hybrids. \"HSE06, relaxed\" is no single point, but has each structure converged again in HSE06. At each charge DFT relaxed starting structures about the site. Where a first round of those gave a form of the wanted sort, with an even number of electrons, a learned potential proposed more. The lowest form of that sort was taken, which needn't be the lowest in the cell. Where hops were searched, it then settled, step by step, into any lower minimum that it reaches with its charge kept, either over less than 0.2 eV or, if that minimum is no hop away, by a way no higher than its lowest hop. The film wasn't annealed about it. At −1 it's the ion N³⁻ at the chosen O's site, or within 2.5 Å of it. At 0 that N has one hole, and at +1 it's bonded to a neighbouring O, wherever the two then lie. A lone N with two holes, or one that is bonded to several O, wasn't searched. A single hole counts as trapped if two atoms have at least 0.45 of its spin in r²SCAN, by Hirshfeld's moments. r²SCAN tends to spread a hole, and to distort the film too little about it. It may find none where a hybrid would, and the hybrids' single points may bind one too weakly. That, or a missed form, would make the correlation energy U too low. A formation energy has the Fermi level at the same method's conduction edge, counts N from ½N₂ and O from ½O₂ at rest, and has Kumagai and Oba's correction for a charge's images. A level (q/q′) is the Fermi level at which those charges' lowest forms tie. Unless they say otherwise, levels are counted from the same method's conduction edge in the perfect cell, with its atoms at rest, so a positive one is in the band. The valence edge is that cell's highest filled level, and a level under it means that the holes would rather be in the band. Two charges' forms may lie at different places, and what is calculated from both then includes the energy of that move. The edges are from a 2×2×2 mesh through Γ. Electrons that spread over more than a quarter of the atoms are the band's, and give no value. Atoms' charges and spins, lengths and harmonic wavenumbers are r²SCAN's, the last with all but the defect's own atoms held. A free energy adds the ideal gases, those atoms' modes and an O₂'s spin states, less the chosen O's three modes for each O of the film that those atoms include or replace, and no other change in the film's vibrations or edges. To see whether the glass itself had relaxed, each of r²SCAN's forms was undone and relaxed, which can miss a gain. A form one hop away wasn't, and may include one. It's the end of a hop that was recorded, and others may end lower. In, Ga and Zn count as bonded to O, F or N within 2.65, 2.35 and 2.5 Å, and to Cl within 0.35 more. Two anions are bonded within 2.1 Å, or 2.3 with Cl. A metal's count of O leaves out an added O₂. Its bond to O is broken or made if it passes that length by 0.15 Å on both sides. Coordinates are in Å from the middle of the defect's anions, or from the O that has most of a lone hole, as are a form's distances to the chosen site and to other forms. The film's change leaves out any atom that is added or taken out, with its bonds.", "film's_making": "The film is modelled by 8 cubic, periodic and stoichiometric cells of 168 atoms, with no surface and no hydrogen of their own. A learned potential cooled each from a melt, at 10 K/ps from 1,900 to 700 K, at no pressure. r²SCAN relaxed the cells to zero pressure, though a cube keeps a shear stress of about 1 GPa, and aged them: it put a vacancy (neutral, and +2) or a proton at each O, or a hydride beside each metal atom, relaxed, undid that and relaxed again, and kept any form that was over 0.04 eV lower with no O–O or metal–metal bond. A wider search can still find lower ones. A sputtered or ALD film isn't made so, and its structure may differ.", "known_errors": "At 30 sites of ten such defects in three compositions, r²SCAN's search was repeated with up to twice the starts and other random shakes. Of their 55 forms, 51 kept their energy within 0.05 eV. The other four differed by 0.3 to 0.5 eV (20 to 35% of r²SCAN's mean gap), two each way, so a search can miss a lower form. In cells four times as large, relaxed again in r²SCAN at the lower cutoff and with no new search, 55 formation energies moved by 0.13 eV, and 39 levels by 0.12 (root mean squares; both about 9% of that gap). Those of charged added O, of two holes and of two trapped electrons moved by up to 0.5. At the same structures, 16 r²SCAN levels differed in VASP by 0.04 eV, and 47 formation energies by 0.08 (root mean squares; 3 and 6% of that gap). From each method's conduction edge, 27 two-electron levels of added O, and of N, F or Cl in an O's place, lay on average 0.60 eV higher in r²SCAN than in the RPA with G₀W₀'s edge, and 0.42 higher in HSE06 (20 and 14% of G₀W₀'s gap). DD-PBE0's and HISS's differed from the RPA's by 2 and 4% of it (root mean squares).", "lab_check": "No energy or level of this defect in an amorphous film was compared with a measurement, so those and their trends with composition are unchecked. In crystals, the enthalpies of making Zn₃N₂, GaN and InN from their metals' oxides and N₂, with O₂ given off, were compared with measured ones, at 298 K and with r²SCAN's harmonic modes. HSE06's were 8% too low (0.39 eV for each N; a root mean square), which misses our bar of 0.2 eV, DD-PBE0's 8%, r²SCAN's 6% and HISS's 3%. HSE06's changes between metals were off by 22% of the measured changes, within our bar of 50%. In crystalline ZnO, the (0/−1) level's depth under the conduction edge was compared with a measured optical threshold. HSE06's was 45% too shallow (0.95 eV), which misses our bar of 0.3 eV, r²SCAN's 72%, DD-PBE0's 30% and HISS's 27%, though a threshold can overstate a level's depth. There HSE06 puts most of the neutral form's hole on N, as is observed. The level's change between oxides is unchecked. HSE06's gap of amorphous InGaZnO₄ is 21% under measured ones, and DD-PBE0's and HISS's are 8 to 9% over.", "cell": {"atoms": "In24 Ga24 Zn24 O96", "side_Å": 12.96, "film's_density_g/cm³": 5.84}, "site": "cell 4, site 92 (In3Zn), an O that was chosen at random, apart from its cell's others", "that_O_in_the_perfect_film": {"its_metals_(and_how_many_O_each_has)": "Zn at 1.91 Å (4 O), In at 2.09 Å (5 O), In at 2.18 Å (6 O), In at 2.27 Å (6 O)", "Bader_charge_e": -1.29, "electron's_potential_energy_over_the_mean_at_O_eV": -0.29, "atoms_within_3.5_Å_of_it_xyz": "O 0.00 0.00 0.00; Zn -1.50 0.61 1.02; In 2.04 0.36 -0.28; In -1.16 -0.52 -1.77; In 0.21 -1.96 1.13; O 1.89 -1.88 -0.22; O -2.65 0.64 -0.60; O -1.54 -2.40 -0.25; O -1.61 -1.20 2.11; O 2.13 2.39 -0.62; O 0.10 -1.98 -2.72; O 2.32 0.39 -2.42; O 1.34 -1.31 2.82; O -0.85 0.86 -3.25"}, "cell's_gap_eV": {"r²SCAN": 1.54, "HSE06": 2.65, "DD-PBE0": 3.6, "HISS": 3.55, "HSE06, relaxed": 2.73}, "calculated_static_permittivity_in_the_correction": 13.1, "charges": [{"charge": "+1", "starting_structures": "33", "it_is": "N bonded to an O", "bonds": ["O–N at 1.621 Å"], "its_anions": [{"atom": "O", "its_metals_(and_how_many_O_each_has)": "Ga at 1.98 Å (4 O), In at 2.07 Å (5 O), In at 2.37 Å (5 O)", "Bader_charge_e": -0.94}, {"atom": "N", "its_metals_(and_how_many_O_each_has)": "Zn at 2.08 Å (3 O), In at 2.12 Å (5 O), In at 2.17 Å (4 O), In at 2.61 Å (5 O)", "Bader_charge_e": -0.92}], "from_the_chosen_site_Å": 1.22, "film's_change": {"furthest_move": "O by 0.78 Å", "move_over_0.5_Å": "1 O", "bonds_broken": "1 Zn–O", "bonds_made": "1 Zn–O"}, "atoms_within_3.5_Å_xyz": "O 0.46 -0.67 -0.02; N -0.46 0.67 0.02; In 1.50 1.46 0.00; In -0.62 -1.43 1.57; In -1.88 0.43 -1.61; Ga 0.47 -1.92 -1.55; Zn -2.01 1.23 1.29; O -2.30 -1.69 0.14; O -0.80 -1.15 -2.55; O 1.62 1.42 -2.15; O 0.61 -0.61 3.08; O -2.33 -0.43 2.44; O 3.38 0.02 -0.86", "its_own_atoms'_wavenumbers_cm⁻¹": [668, 577, 524, 457, 352, 251], "formation_energy_eV": {"r²SCAN": 6.48, "HSE06": 6.62, "DD-PBE0": 7.07, "HISS": 7.32, "HSE06, relaxed": 6.62}, "of_which_the_images'_correction_in_r²SCAN_eV": 0.12, "to_add_for_a_free_energy_eV": {"against": "1 bar of N₂ and 0.2 bar of O₂", "100 °C": -0.08}}, {"charge": "0", "starting_structures": "7, of which 1 shared their charge with a band, or had no bond to hold it", "its_anions": [{"atom": "N", "its_metals_(and_how_many_O_each_has)": "Zn at 1.90 Å (3 O), In at 2.10 Å (4 O), In at 2.17 Å (5 O), In at 2.48 Å (5 O)", "Bader_charge_e": -1.17, "spin": 0.69}], "atoms_with_at_least_0.1_of_the_hole's_spin": [{"atom": "N", "its_metals_(and_how_many_O_each_has)": "Zn at 1.90 Å (3 O), In at 2.10 Å (4 O), In at 2.17 Å (5 O), In at 2.48 Å (5 O)", "Bader_charge_e": -1.17, "spin": 0.69, "is_the_defect's_own_atom": true}], "from_the_chosen_site_Å": 0.15, "film's_change": {"furthest_move": "In by 0.07 Å"}, "atoms_within_3.5_Å_xyz": "N 0.00 0.00 0.00; Zn -1.48 0.44 1.11; In 2.08 0.24 -0.22; In -1.16 -0.60 -1.73; In 0.18 -2.13 1.24; O 1.80 -2.03 -0.14; O -2.70 0.53 -0.51; O -1.54 -2.56 -0.14; O -1.64 -1.35 2.20; O 2.15 2.29 -0.55; O 2.30 0.30 -2.37; O 0.04 -2.13 -2.66; O -0.88 0.73 -3.25", "formation_energy_eV": {"r²SCAN": 4.77, "HSE06": 4.86, "DD-PBE0": 4.88, "HISS": 4.97, "HSE06, relaxed": 4.85}}, {"charge": "−1", "starting_structures": "22", "it_is": "a nitride ion", "its_anions": [{"atom": "N", "its_metals_(and_how_many_O_each_has)": "Zn at 1.87 Å (3 O), In at 2.05 Å (4 O), In at 2.11 Å (4 O), In at 2.17 Å (5 O)", "Bader_charge_e": -1.52}], "from_the_chosen_site_Å": 0.08, "film's_change": {"furthest_move": "O by 0.38 Å", "bonds_broken": "1 In–O"}, "atoms_within_3.5_Å_xyz": "N 0.00 0.00 0.00; Zn -1.40 0.72 1.00; In 1.98 0.48 -0.27; In -1.06 -0.37 -1.78; In 0.24 -1.85 1.10; O 2.00 -1.88 -0.24; O -2.67 0.73 -0.60; O -1.63 -1.19 2.16; O -1.51 -2.67 -0.11; O 0.12 -1.95 -2.73; O 1.37 -1.22 2.84; O 2.21 2.50 -0.64; O 2.36 0.48 -2.43", "its_own_atoms'_wavenumbers_cm⁻¹": [760, 554, 482], "highest_filled_Kohn–Sham_level,_where_it's_over_the_valence_edge_and_lies_at_the_defect,_from_the_conduction_edge_eV": {"r²SCAN": -0.93, "HSE06": -1.89, "DD-PBE0": -2.82, "HISS": -2.69, "HSE06, relaxed": -1.94}, "formation_energy_eV": {"r²SCAN": 3.92, "HSE06": 3.64, "DD-PBE0": 3.26, "HISS": 3.42, "HSE06, relaxed": 3.6}, "of_which_the_images'_correction_in_r²SCAN_eV": 0.12, "to_add_for_a_free_energy_eV": {"against": "1 bar of N₂ and 0.2 bar of O₂", "100 °C": -0.04}}], "between_the_charges'_forms_in_r²SCAN_Å": {"+1 and 0": 1.3, "+1 and −1": 1.2, "0 and −1": 0.2}, "levels_from_the_conduction_edge_eV": {"(+1/−1)": {"r²SCAN": -1.28, "HSE06": -1.49, "DD-PBE0": -1.91, "HISS": -1.95, "HSE06, relaxed": -1.51}, "(+1/0)": {"r²SCAN": -1.71, "HSE06": -1.76, "DD-PBE0": -2.19, "HISS": -2.35, "HSE06, relaxed": -1.78}, "(0/−1)": {"r²SCAN": -0.86, "HSE06": -1.22, "DD-PBE0": -1.62, "HISS": -1.55, "HSE06, relaxed": -1.25}}, "those_levels_over_the_valence_edge_eV": {"(+1/−1)": {"r²SCAN": 0.26, "HSE06": 1.16, "DD-PBE0": 1.69, "HISS": 1.6, "HSE06, relaxed": 1.22}, "(+1/0)": {"r²SCAN": -0.17, "HSE06": 0.89, "DD-PBE0": 1.4, "HISS": 1.21, "HSE06, relaxed": 0.96}, "(0/−1)": {"r²SCAN": 0.69, "HSE06": 1.43, "DD-PBE0": 1.98, "HISS": 2.0, "HSE06, relaxed": 1.48}}, "correlation_energy_U,_the_second_electron's_level_less_the_first's_eV": {"r²SCAN": 0.85, "HSE06": 0.54, "DD-PBE0": 0.58, "HISS": 0.8, "HSE06, relaxed": 0.53}, "stablest_of_these_charges_at_the_conduction_edge,_before_any_hop": {"r²SCAN": "−1", "HSE06": "−1", "DD-PBE0": "−1", "HISS": "−1", "HSE06, relaxed": "−1"}, "those_methods_agree_on_it": true, "formation_energy_of_this_site's_bare_vacancy,_before_any_settling_elsewhere,_by_charge_eV": {"+2": {"r²SCAN": 4.52, "HSE06": 4.77, "DD-PBE0": 5.63, "HISS": 5.89, "HSE06, relaxed": 4.8}, "0": {"r²SCAN": 3.69, "HSE06": 3.43, "DD-PBE0": 3.5, "HISS": 3.9, "HSE06, relaxed": 3.43}}, "energy_of_filling_it_from_½N₂,_with_electrons_at_the_conduction_edge_eV": {"from charge 0 to −1": {"r²SCAN": 0.23, "HSE06": 0.21, "DD-PBE0": -0.25, "HISS": -0.48, "HSE06, relaxed": 0.17}, "from charge +2 to −1": {"r²SCAN": -0.6, "HSE06": -1.13, "DD-PBE0": -2.37, "HISS": -2.47, "HSE06, relaxed": -1.2}}, "notes": ["In r²SCAN the level (+1/0) is under the valence edge, so that charge's holes would rather be in the band."], "note_on_the_runs": "A run of rough relaxations has up to four, with the time of all and the steps of the longest.", "run_times": ["rough r²SCAN relaxations of a search, in our DFT code, 26 runs (168 atoms): 55 to 898 s each on 4 vCPUs (AMD EPYC, Intel Xeon).", "relaxations with a learned potential, and not DFT, 2 runs (168 atoms): 6 to 7 s each on one shared H100.", "r²SCAN relaxation and single point, in our DFT code, 3 runs (168 atoms): 396 to 689 s each on 8 vCPUs (Intel Xeon).", "single points in HSE06, DD-PBE0, HISS, with the search for lower states, in our DFT code, 3 runs (168 atoms): 44 to 136 s each on one H100.", "HSE06 relaxation and single point, in our DFT code, 3 runs (168 atoms): 25 to 58 s each on one H100.", "r²SCAN force constants by finite differences, in our DFT code, 3 runs (168 atoms): 256 to 523 s each on 8 vCPUs (AMD EPYC, Intel Xeon).", "the molecule N₂ in each method, with its modes, in our DFT code (2 atoms): 578 s on 8 vCPUs (Intel Xeon).", "the molecule O₂ in each method, in our DFT code (2 atoms): 231 s on 8 vCPUs (AMD EPYC).", "r²SCAN relaxation and single point, in our DFT code (168 atoms): 13 s on one H200.", "single points in HSE06, DD-PBE0, HISS, with the search for lower states, in our DFT code (168 atoms): 51 s on one H200.", "HSE06 relaxation and single point, in our DFT code (168 atoms): 25 s on one H200.", "single points in r²SCAN, HSE06, DD-PBE0, HISS, with the search for lower states, in our DFT code (168 atoms): 118 s on one H200.", "single points in HSE06, with the search for lower states, in our DFT code (168 atoms): 38 s on one H200."]}